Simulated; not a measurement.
{"material": "amorphous SiO₂/largely crystalline HfO₂ with an oxide layer of 75% Al and 25% Pb", "family": "dipole layers between amorphous silica and largely crystalline hafnia", "design": {"dopant": "Pb", "codopant": "Al", "share": 75}, "added_cations_1e14_per_cm2": {"Al": 5.44, "Pb": 1.81}, "method": "Learned potentials made this structure. NEP89 quenched the two films, and PET-MAD relaxed them, and then, with every mass set to 25 u, melted the middle of the stack at 5000 K, held it at 3200 K for 4.5 ps, cooled it to 1400 K in 9 ps and then to 100 K, and relaxed it. r²SCAN at 500 eV (PAW, Γ point, dipole correction) then relaxed it for up to 12 steps, towards 0.12 eV/Å. Atoms tagged 0 stayed where the potentials put them, and those tagged 2 moved as one body. The undoped stacks' and crystalline oxides' values were calculated beforehand in the DFT code, with the same PAW files. A threshold shift is the vacuum step of a blank, which is the same stack with a layer of HfO₂, less this stack's.", "check_against_measurements": "This method missed its check: for six elements, differences between mean shifts were 0.32 V off, where 0.25 was allowed and predicting no change gives 0.44. That supports a large change's direction, and not its size. The other quantities are unchecked. Measured with Al alone, in other stacks: +40 mV for each 10¹⁴/cm² (Suarez-Segovia et al., IEEE Electron Device Letters), and +0.12 V for 0.56 nm of its oxide (Zheng et al., IEEE Transactions on Electron Devices, 2022). No measured shift was compared for Pb.", "limits": "There is no silicon channel, gate metal or fixed charge, and the layer was put at the interface by hand. The potentials have no explicit long-range electrostatics. PET-MAD's energies favour large dipoles more than r²SCAN's do, so it probably exaggerates differences between layers. The slab's free faces can set its gap. The melt's height is fixed by an assumed volume for each oxide, which the added thickness mostly repeats.", "note": "This is one small glass. Its step scatters from glass to glass by 0.6 to 1.2 V, depending on the layer, so only the mean of many is a prediction. A state's shares are as the DFT code divides it among the atoms, and another division would give other shares.", "zero_of_the_shifts": "The blank only adds HfO₂ to HfO₂, which should shift nothing, yet its vacuum step lies 0.26 ± 0.05 V from that of the stack with no layer, for an unknown cause. So the zero of these shifts is unsure by about that much, and those from the blank were mostly more negative than the measured ones. This layer's mean shift is negative from the blank and positive from the stack with no layer, so the calculation doesn't show which way it moves a threshold.", "threshold_shift_of_all_cells_V": {"mean": -0.208, "standard_error": 0.081, "cells": 128, "mean_from_the_stack_with_no_layer": 0.057}, "r2SCAN": {"vacuum_step_hafnia_less_silica_eV": -1.978, "slab_gap_eV": 4.244, "highest_filled_state_shares": {"O": 0.95, "Si": 0.0, "Hf": 0.02, "Al": 0.02, "Pb": 0.0}, "lowest_empty_state_shares": {"O": 0.39, "Si": 0.0, "Hf": 0.61, "Al": 0.0, "Pb": 0.0}, "threshold_shift_V": 1.182, "largest_force_left_eV_per_angstrom": 0.117, "dopants": {"Al": {"effective_coordination_number": 3.9, "oxygen_bond_angstrom": 1.764, "share_of_its_oxygens_on_Si": 0.37, "share_of_its_oxygens_on_Hf": 0.53}, "Pb": {"effective_coordination_number": 3.02, "oxygen_bond_angstrom": 2.36, "share_of_its_oxygens_on_Si": 0.33, "share_of_its_oxygens_on_Hf": 0.67}}, "Si_O_Si_bridges": 44, "oxygens_on_one_Si": 8, "O_O_bonds": 0}, "structure_from_the_learned_potentials": {"cell_angstrom": [10.5, 10.5, 29.0], "elements": "O Si O O Si O O O Si O O O Si Si O O Si O O Si Si Si O O O O O O O Si Si O O Si O Si Si O Si O O O O O O O Si O O Si O Si O Si O Si O O O Si O O O Si O O Si Si O O O O O O Hf O O Hf O Hf O Hf O O Hf O O O O O O Hf O O Hf Hf O O Hf O Hf O O O O O O Hf Hf Hf O Hf O Hf Hf O Hf O O O O Hf O O O Hf Hf O O Hf O O O Hf O O Hf O O O Hf O O O Al O O O O O O Al Pb O Al Al O O Pb Al Al O O", "tags": "1110100111100111100000000110110111001101000010001111101001101001000010112221222212112121221121211111221121111122211211221122122112221211122212211111111111111111111", "positions_angstrom": [[0.192, 8.424, 13.056], [9.75, 9.48, 12.278], [5.981, 6.177, 9.293], [5.727, 4.44, 7.488], [4.781, 7.636, 13.676], [9.86, 3.636, 6.088], [4.069, 10.345, 7.826], [7.622, 7.884, 10.632], [0.606, 1.727, 12.088], [6.709, 3.711, 9.715], [6.167, 7.594, 12.842], [3.89, 1.062, 5.484], [5.192, 7.603, 6.272], [6.029, 0.937, 11.096], [0.732, 5.301, 10.566], [3.195, 5.773, 9.337], [1.609, 6.214, 9.565], [2.062, 2.992, 5.837], [9.553, 6.292, 6.246], [6.739, 4.906, 8.645], [4.602, 10.347, 6.281], [10.162, 10.208, 6.714], [0.714, 2.523, 8.024], [4.682, 3.587, 5.4], [3.867, 2.398, 7.742], [8.256, 9.199, 12.865], [2.195, 1.548, 12.506], [0.279, 1.008, 5.916], [8.88, 2.245, 9.311], [8.563, 8.678, 9.563], [3.622, 2.554, 6.123], [1.805, 7.634, 10.423], [4.703, 1.335, 11.991], [7.042, 8.607, 11.961], [6.201, 0.14, 6.449], [4.479, 6.776, 9.116], [3.102, 8.288, 11.16], [0.538, 1.517, 10.482], [4.22, 1.172, 8.768], [3.121, 1.412, 9.92], [7.399, 4.626, 5.512], [4.439, 8.884, 5.574], [8.222, 4.952, 7.959], [5.248, 6.187, 5.477], [5.644, 1.096, 9.524], [1.017, 6.368, 7.953], [5.783, 4.693, 5.895], [9.318, 7.638, 8.582], [2.931, 4.339, 15.428], [3.064, 5.958, 15.032], [4.841, 8.726, 14.87], [3.222, 0.906, 11.445], [10.296, 0.458, 12.731], [8.778, 4.847, 6.412], [6.203, 9.892, 11.474], [7.301, 9.563, 6.951], [8.658, 9.953, 6.173], [0.24, 3.16, 12.628], [2.856, 9.857, 11.342], [10.303, 7.266, 7.337], [7.311, 1.85, 11.412], [10.142, 0.188, 8.268], [4.367, 7.405, 7.642], [7.971, 3.009, 10.435], [7.586, 9.566, 8.554], [0.325, 8.695, 6.683], [10.347, 1.604, 9.035], [0.586, 2.57, 6.408], [8.712, 4.159, 11.213], [6.732, 8.081, 6.549], [9.597, 9.427, 10.628], [4.375, 7.967, 10.208], [8.748, 9.407, 21.586], [5.248, 6.684, 21.785], [1.749, 8.158, 23.171], [5.43, 7.845, 17.73], [3.49, 1.762, 23.595], [10.495, 0.322, 22.065], [5.242, 4.155, 21.588], [10.495, 5.571, 22.072], [0.013, 5.253, 19.771], [5.251, 8.158, 23.175], [3.43, 5.285, 19.946], [3.576, 2.776, 19.362], [6.996, 0.32, 22.072], [3.6, 8.088, 19.568], [6.994, 1.76, 23.6], [6.99, 3.015, 19.026], [10.498, 9.453, 23.538], [1.746, 6.684, 21.783], [8.732, 0.15, 18.069], [8.872, 3.879, 19.437], [1.745, 1.434, 21.779], [8.987, 7.687, 18.427], [8.742, 2.907, 23.176], [1.895, 9.286, 19.452], [3.568, 0.116, 19.851], [7.427, 1.377, 15.81], [7.292, 2.973, 16.829], [9.875, 6.853, 15.681], [1.743, 2.906, 23.172], [7.002, 9.454, 23.548], [4.488, 6.129, 14.264], [0.024, 10.285, 19.843], [3.498, 7.014, 23.595], [10.182, 0.459, 16.119], [5.136, 2.719, 17.137], [5.265, 3.933, 19.44], [10.491, 1.223, 18.124], [3.548, 6.571, 18.251], [10.495, 1.759, 23.596], [3.496, 5.571, 22.07], [8.747, 6.684, 21.784], [3.613, 1.362, 17.783], [1.754, 3.866, 19.509], [8.745, 1.437, 21.782], [10.39, 6.359, 17.672], [6.889, 8.066, 19.803], [3.5, 9.456, 23.546], [10.5, 7.012, 23.599], [0.046, 4.524, 16.154], [8.533, 9.352, 19.523], [5.254, 9.405, 21.59], [5.246, 1.433, 21.786], [7.011, 5.352, 20.004], [8.749, 8.158, 23.172], [6.996, 5.569, 22.073], [0.089, 2.631, 19.746], [7.756, 4.34, 15.48], [3.496, 0.32, 22.069], [6.986, 4.202, 23.549], [1.752, 9.405, 21.585], [1.654, 2.617, 17.648], [5.242, 2.908, 23.174], [6.894, 0.052, 19.975], [1.836, 0.057, 17.874], [5.271, 9.353, 19.418], [8.737, 4.157, 21.591], [7.0, 7.01, 23.6], [1.743, 4.155, 21.589], [7.065, 6.634, 18.443], [10.488, 4.202, 23.545], [3.491, 4.205, 23.546], [7.375, 9.128, 16.266], [8.406, 0.017, 16.302], [4.939, 10.302, 17.554], [1.282, 7.688, 18.414], [8.564, 5.273, 17.94], [1.798, 6.4, 14.196], [3.121, 1.321, 15.793], [9.136, 2.715, 17.717], [0.2, 6.997, 14.04], [1.598, 10.169, 15.294], [5.29, 5.4, 18.082], [9.263, 5.11, 15.09], [1.608, 3.975, 16.528], [3.127, 6.873, 16.36], [9.793, 5.585, 13.411], [4.519, 2.682, 14.774], [5.659, 9.056, 16.38], [10.208, 4.652, 11.885], [3.534, 7.868, 12.662], [1.858, 5.161, 17.889]]}, "structure_after_r2SCAN": {"cell_angstrom": [10.5, 10.5, 29.0], "elements": "O Si O O Si O O O Si O O O Si Si O O Si O O Si Si Si O O O O O O O Si Si O O Si O Si Si O Si O O O O O O O Si O O Si O Si O Si O Si O O O Si O O O Si O O Si Si O O O O O O Hf O O Hf O Hf O Hf O O Hf O O O O O O Hf O O Hf Hf O O Hf O Hf O O O O O O Hf Hf Hf O Hf O Hf Hf O Hf O O O O Hf O O O Hf Hf O O Hf O O O Hf O O Hf O O O Hf O O O Al O O O O O O Al Pb O Al Al O O Pb Al Al O O", "tags": "1110100111100111100000000110110111001101000010001111101001101001000010112221222212112121221121211111221121111122211211221122122112221211122212211111111111111111111", "positions_angstrom": [[0.232, 8.393, 12.935], [9.756, 9.462, 12.223], [5.977, 6.17, 9.309], [5.727, 4.44, 7.488], [4.766, 7.498, 13.478], [9.86, 3.636, 6.088], [4.069, 10.345, 7.826], [7.667, 7.849, 10.596], [0.596, 1.713, 12.084], [6.681, 3.687, 9.692], [6.176, 7.488, 12.699], [3.89, 1.062, 5.484], [5.192, 7.603, 6.272], [6.029, 0.881, 11.079], [0.779, 5.219, 10.485], [3.216, 5.759, 9.338], [1.624, 6.18, 9.517], [2.062, 2.992, 5.837], [9.553, 6.292, 6.246], [6.739, 4.906, 8.645], [4.602, 10.347, 6.281], [10.162, 10.208, 6.714], [0.714, 2.523, 8.024], [4.682, 3.587, 5.4], [3.867, 2.398, 7.742], [8.28, 9.139, 12.844], [2.186, 1.517, 12.496], [0.279, 1.008, 5.916], [8.84, 2.166, 9.261], [8.569, 8.685, 9.537], [3.622, 2.554, 6.123], [1.758, 7.617, 10.343], [4.685, 1.236, 11.98], [7.072, 8.553, 11.918], [6.201, 0.14, 6.449], [4.479, 6.776, 9.116], [3.044, 8.278, 11.07], [0.538, 1.544, 10.478], [4.22, 1.172, 8.768], [3.118, 1.41, 9.916], [7.399, 4.626, 5.512], [4.439, 8.884, 5.574], [8.222, 4.952, 7.959], [5.248, 6.187, 5.477], [5.64, 1.074, 9.52], [1.017, 6.368, 7.953], [5.783, 4.693, 5.895], [9.318, 7.638, 8.582], [2.927, 4.132, 15.032], [3.024, 5.755, 14.671], [4.799, 8.587, 14.661], [3.191, 0.864, 11.42], [10.29, 0.433, 12.698], [8.778, 4.847, 6.412], [6.236, 9.846, 11.455], [7.301, 9.563, 6.951], [8.658, 9.953, 6.173], [0.234, 3.142, 12.633], [2.76, 9.836, 11.309], [10.303, 7.266, 7.337], [7.291, 1.819, 11.395], [10.142, 0.188, 8.268], [4.367, 7.405, 7.642], [7.941, 2.948, 10.372], [7.586, 9.566, 8.554], [0.325, 8.695, 6.683], [10.347, 1.604, 9.035], [0.586, 2.57, 6.408], [8.748, 4.074, 11.101], [6.732, 8.081, 6.549], [9.581, 9.465, 10.59], [4.343, 8.014, 10.145], [8.821, 9.107, 21.18], [5.321, 6.384, 21.38], [1.822, 7.859, 22.765], [5.483, 7.598, 17.362], [3.563, 1.463, 23.189], [10.568, 0.022, 21.659], [5.314, 3.855, 21.183], [10.568, 5.271, 21.666], [0.084, 4.973, 19.387], [5.323, 7.858, 22.77], [3.509, 5.006, 19.545], [3.626, 2.5, 18.978], [7.069, 0.02, 21.666], [3.674, 7.822, 19.196], [7.067, 1.46, 23.194], [7.095, 2.744, 18.649], [10.571, 9.154, 23.132], [1.819, 6.384, 21.377], [8.798, -0.107, 17.667], [8.958, 3.586, 19.037], [1.818, 1.135, 21.373], [9.069, 7.41, 18.1], [8.815, 2.607, 22.77], [1.978, 9.023, 19.061], [3.64, -0.16, 19.477], [7.482, 1.09, 15.435], [7.39, 2.696, 16.444], [9.907, 6.692, 15.431], [1.816, 2.606, 22.766], [7.074, 9.154, 23.142], [4.479, 5.961, 13.965], [0.102, 10.011, 19.433], [3.571, 6.714, 23.189], [10.27, 0.151, 15.734], [5.235, 2.503, 16.864], [5.342, 3.656, 18.987], [10.573, 0.931, 17.699], [3.595, 6.314, 17.878], [10.568, 1.46, 23.19], [3.569, 5.271, 21.664], [8.82, 6.385, 21.378], [3.706, 1.111, 17.395], [1.835, 3.564, 19.116], [8.818, 1.137, 21.377], [10.472, 6.096, 17.355], [6.961, 7.799, 19.412], [3.573, 9.157, 23.141], [10.572, 6.712, 23.194], [0.093, 4.35, 15.802], [8.607, 9.09, 19.12], [5.326, 9.105, 21.184], [5.319, 1.133, 21.38], [7.047, 5.08, 19.598], [8.822, 7.858, 22.767], [7.068, 5.27, 21.668], [0.168, 2.343, 19.345], [7.798, 4.107, 15.13], [3.568, 0.021, 21.663], [7.059, 3.903, 23.144], [1.825, 9.106, 21.18], [1.707, 2.341, 17.216], [5.315, 2.608, 22.769], [6.968, -0.219, 19.578], [1.942, -0.221, 17.466], [5.343, 9.079, 19.047], [8.81, 3.857, 21.186], [7.073, 6.71, 23.195], [1.816, 3.855, 21.183], [7.128, 6.369, 18.058], [10.561, 3.902, 23.14], [3.564, 3.906, 23.141], [7.463, 8.837, 15.909], [8.489, -0.266, 15.897], [5.059, 10.088, 17.216], [1.378, 7.397, 18.089], [8.63, 5.008, 17.567], [1.768, 6.187, 13.811], [3.286, 1.116, 15.413], [9.233, 2.455, 17.301], [0.199, 6.892, 13.808], [1.762, 9.933, 14.898], [5.341, 5.15, 17.662], [9.275, 4.958, 14.805], [1.632, 3.729, 16.143], [3.067, 6.653, 16.009], [9.718, 5.566, 13.163], [4.619, 2.592, 14.444], [5.756, 8.845, 16.077], [10.233, 4.584, 11.752], [3.49, 7.807, 12.54], [1.934, 4.868, 17.521]]}, "run_times": ["melt and quench of 2 cells with the learned potential PET-MAD, 64 runs (163 atoms): 2,264 to 5,360 s each on 4 vCPUs (AMD EPYC, Intel Xeon).", "r²SCAN relaxation, 128 runs (163 atoms): 98 to 851 s each on 16 vCPUs (AMD EPYC, Intel Xeon).", "HSE06 single point, 4 runs (163 atoms): 408 to 839 s each on 16 vCPUs (AMD EPYC, Intel Xeon)."]}